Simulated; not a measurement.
{"formula": "Rb2LiDyCl6", "space_group": "P2_1/c", "property": "refractive index and optical absorption", "method": {"name": "r²SCAN+rVV10 by independent particles, moved to HSE06's gap, without excitons, local fields, phonons or spin–orbit coupling", "program": "our DFT code", "known_error": "We have no test with 4f electrons held in the core, and in our tests on 54 other crystals with direct gaps over 1.2 eV, it missed the refractive index measured below the gap by 3% on average."}, "notes": ["The 4f electrons of Dy are held in the core, so every transition from or to them is missing, and the real crystal can absorb light below these onsets.", "The onsets rest on HSE06's gap, which is too narrow in such halides, and leave out excitons, which lower a real edge and so take back part of that error. In our tests on five, that gap lay from 1.5 eV under the measured edge of absorption to 0.3 above it.", "The remaining notes are on the crystal's structure and ground state.", "Dy is calculated as trivalent, with its 4f electrons held in the core, so their moment and levels are left out. Its PAW file is pslibrary's, regenerated with an added f projector that was set by agreement with VASP.", "The gap in r²SCAN+rVV10 is usually too narrow, but the 4f levels that are left out, above all Pr's and Tb's, can really lie inside a wide gap, and make the real one narrower still."], "values": {"refractive_index_at_long_wavelengths": 1.69, "electronic_permittivity": 2.86, "refractive_index_at_589_nm": 1.71, "birefringence_at_long_wavelengths": 0.002, "birefringence_at_589_nm": 0.002, "abbe_number": 45, "onset_of_direct_absorption_at_1_per_μm_eV": 6.7, "onset_above_band_gap_eV": 0.14, "onset_of_direct_absorption_at_10_per_μm_eV": 6.84, "direct_absorption_at_589_nm_per_μm": 0, "efficiency_of_an_ideal_solar_cell_0.5_μm_thick_by_direct_absorption_percent": 0.0}, "structure": {"cell": {"a": 7.22, "b": 7.216, "c": 12.558, "beta": 124.98}, "sites": [["Rb", "4e", 0.2455, 0.0209, 0.7494], ["Li", "2a", 0, 0, 0], ["Dy", "2d", 0.5, 0, 0.5], ["Cl", "4e", 0.1981, 0.2246, 0.4808], ["Cl", "4e", 0.2575, 0.7169, 0.4819], ["Cl", "4e", 0.2838, 0.0011, 0.2471]], "relaxed_in": "r²SCAN+rVV10", "starting_structure": "a calculated one from the Alexandria database"}, "ground_state": {"method": "r²SCAN+rVV10", "program": "our DFT code", "energy_above_hull_meV_per_atom": 0, "magnetic_order_without_4f_moments": "none"}, "notes_on_the_results": {"notes": ["Every transition is moved up by 0.89 eV, which makes the least direct gap 6.55 eV, as in HSE06. That is also its band gap.", "The transition across r²SCAN+rVV10's least direct gap, at Γ, is forbidden or nearly so: its Kane energy 2|p|²/m is under 0.01 eV. The first transition at that point whose mean Kane energy is 1 eV or more lies 0.23 eV higher.", "The polarisations' onsets lie close together: their spread, from where one reaches 1 per μm to where all do, is 0.03 eV.", "Up to 14 eV, the mean ε₂, smoothed by 0.1 eV, has peaks of 4.5 at 7.2 eV, 5.5 at 9.9 eV and 3.2 at 11.6 eV."]}, "run_times": {"this_property": ["Our DFT code, HSE06 single point with band energies (20 atoms, 12 k-points, bands at 8 k-points): 4.1 min on 16 vCPUs (Intel Xeon).", "Our DFT code, r²SCAN+rVV10 single point with independent-particle optics (20 atoms, 36 k-points, 18-point k-mesh for the optics, 188 bands, k·p interpolation between the k-points): 14 s on 16 vCPUs (AMD EPYC).", "Our DFT code, r²SCAN+rVV10 single point with independent-particle optics (20 atoms, 36 k-points, 1 k-point for the optics, 70 empty bands): 10 s on 16 vCPUs (AMD EPYC).", "Together these used 71 vCPU-minutes."]}}